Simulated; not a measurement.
{"material": "amorphous Ta₅₀Zr₃₀La₂₀ oxide", "nominal_atomic_percent": {"La": 6.35, "O": 68.25, "Ta": 15.87, "Zr": 9.52}, "how_its_cells_were_made": "The learned potential PET-MAD-S 1.6 cooled 6 melts of about 99 atoms (starting temperature 4000 to 4500 K) at 88 to 99 K/ps, with its pressure corrected to DFT's, to 45% of their starting temperature, and then to 300 K in a few ps. VASP, in r²SCAN+rVV10 without spin, then relaxed each glass's atoms and volume at 0 K. Springs kept the hot anions from pairing. So fast a quench leaves more disorder than a real glass has, and the composition may really crystallise or unmix.", "cells": 6, "density": {"method": "The volume that VASP's r²SCAN+rVV10 gave after the learned potential's quench.", "known_error": "It was 4% from the measured density (root mean square) in 45 oxide glasses and dense films.", "g_per_cm3": 6.99}, "thermal_conductivity": {"method": "Calculated by the harmonic theory of Allen and Feldman, in r²SCAN+rVV10 without spin, by our plane-wave PAW DFT code. That relaxed each cell's atoms again at its volume, to 0.003 eV/Å, and found its force constants by perturbation theory, at 500 eV and Γ. They were interpolated to 4×4×4 wavevectors, with the long-ranged forces of the Born charges. A mode's diffusivity sums its couplings to the others by the heat flux, and we gave that sum's delta function a Gaussian's standard deviation of 1.1 meV, which is four spacings of the lower half of the modes. The modes have Bose–Einstein statistics, and the structure is frozen at every temperature. Anharmonicity, the long free paths of sound waves, any electrons' heat and a film's interfaces are left out.", "known_error": "It usually reads low, and it failed its check on films. For about 55 bulk oxide glasses at room temperature, it gave a median 0.8 of the measured value, and 0.65 to 1.1 for eight in ten. About a quarter of those were measured as diffusivities, which we multiplied by our own heat capacities. For 19 oxide and nitride films the median was 0.8 too, but that range was 0.5 to 1.6, and it predicted the changes between one laboratory's films no better than assuming none. In–Zn and In–Ga–Zn oxides read 0.45 to 0.75, and no oxide of Hf or Zr could be checked. Other temperatures are nearly unchecked, and the cold values can be much lower still, as Si₃N₄'s was at 100 K.", "numerical_tests": "In tests on three to fourteen oxide cells each, other k-points, a higher cutoff or HSE06 moved the value at 300 K by under 2%. Twice the atoms moved Al₂O₃'s by 2%, and SiO₂'s by −1 ± 8%. VASP's force constants, with our own sum, agreed within 3% in two cells.", "cautions": ["Some of these results are doubtful; see the notes after them."], "at_300_k_w_per_m_k": 0.758, "its_standard_error_over_the_cells": 0.02, "by_cell_at_300_k_w_per_m_k": {"1": 0.816, "2": 0.738, "3": 0.735, "4": 0.702, "5": 0.767, "6": 0.792}, "thermal_diffusivity_at_300_k_mm2_per_s": 0.327, "by_temperature_w_per_m_k": {"100 K": 0.385, "150 K": 0.526, "200 K": 0.63, "250 K": 0.705, "300 K": 0.758, "400 K": 0.826, "500 K": 0.864, "600 K": 0.887}, "notes_on_the_results": {"cautions": ["In cells 3 and 5, some interpolated modes away from Γ are imaginary, and are left out."]}}, "minimum_thermal_conductivity": {"method": "Cahill and Pohl's formula, for comparison, with the speeds of sound from Voigt's averages of VASP's r²SCAN+rVV10 elastic constants. For those a learned potential proposed how the ions follow a strain.", "known_error": "For about 75 oxides and nitrides, the value at 300 K was a median 1.0 times the measured one, and 0.7 to 1.6 for eight in ten. Such cells' Young's moduli average about a fifth under the measured ones, so the speeds are probably a tenth low.", "longitudinal_and_transverse_speeds_km_per_s": [4.51, 2.38], "at_300_k_w_per_m_k": 0.83, "at_high_temperature_w_per_m_k": 0.91}, "thermodynamics": {"method": "Our harmonic sums over the same r²SCAN+rVV10 modes of our DFT code, at constant volume.", "known_error": "They weren't checked against measurements. They leave out anharmonicity, expansion, the glass transition and the configurational entropy.", "heat_capacity_j_per_g_k": {"100 K": 0.144, "150 K": 0.212, "200 K": 0.264, "250 K": 0.303, "300 K": 0.331, "400 K": 0.368, "500 K": 0.389, "600 K": 0.402}, "vibrational_entropy_at_300_k_j_per_k_and_mole_of_atoms": 20.8, "zero_point_energy_mev_per_atom": 67.4}, "vibrations": {"method": "Our sums over the same harmonic r²SCAN+rVV10 modes and Allen–Feldman diffusivities of our DFT code, with the cells pooled. A participation ratio is 1 where all atoms share a mode's energy equally.", "known_error": "They weren't checked against measurements. In four cells of various glasses, VASP's wavenumbers agreed within about 5 cm⁻¹ (root mean square). So small a cell describes the lowest band poorly, and overstates a localised mode's participation ratio.", "columns": ["per cent of the modes", "their mean diffusivity in mm²/s", "per cent of the conductivity at 300 K", "their mean participation ratio at Γ", "per cent of the infrared intensity at Γ, by the Born charges of every cell"], "by_wavenumber_per_cm": {"0 to 50": [2.3, 0.719, 6.6, 0.19, 0.2], "50 to 100": [8.5, 0.469, 15.9, 0.24, 1.0], "100 to 150": [9.8, 0.377, 14.4, 0.3, 2.1], "150 to 200": [8.9, 0.312, 10.6, 0.37, 4.0], "200 to 250": [8.8, 0.279, 8.9, 0.39, 6.4], "250 to 300": [8.2, 0.286, 8.2, 0.39, 9.8], "300 to 350": [7.3, 0.294, 7.1, 0.38, 12.7], "350 to 400": [7.2, 0.299, 6.7, 0.36, 10.7], "400 to 450": [6.4, 0.27, 5.0, 0.31, 7.9], "450 to 500": [5.6, 0.264, 3.9, 0.27, 8.0], "500 to 550": [5.0, 0.264, 3.2, 0.24, 6.9], "550 to 600": [4.5, 0.267, 2.7, 0.23, 8.1], "600 to 650": [4.5, 0.282, 2.6, 0.23, 8.1], "650 to 700": [3.2, 0.265, 1.5, 0.23, 6.4], "700 to 750": [2.5, 0.265, 1.1, 0.21, 2.1], "750 to 800": [2.1, 0.287, 0.9, 0.22, 2.1], "800 to 850": [2.0, 0.181, 0.5, 0.16, 1.1], "850 to 900": [1.9, 0.115, 0.2, 0.1, 1.3], "900 to 950": [1.0, 0.083, 0.1, 0.05, 1.1], "950 to 1000": [0.1, 0.029, 0.0, 0.04, 0.1]}}, "dielectric_response": {"method": "Perturbation theory in r²SCAN+rVV10 by our DFT code, on a shifted 2×2×2 mesh, with the ions' part from the harmonic modes at Γ. One soft mode can dominate that part in a cell, so these are medians over every cell.", "known_error": "These weren't themselves checked against measurements. In 356 oxide cells both constants were a median 2% above those of a method in VASP, whose static constant erred by about 25% against measured oxides. That one was 1.6 to 1.8 times too high for five of nine films with much La or Zr, and only 0.4 to 0.6 of the four highest measured constants, those of Nb₂O₅, SrTa₂O₆, LaLuO₃ and a bismuth borate.", "electronic_dielectric_constant": 4.38, "static_dielectric_constant": 23.4, "mean_born_charges_e": {"La": 4.37, "O": -2.52, "Ta": 5.94, "Zr": 5.32}}, "run_times": ["r²SCAN+rVV10 relaxation, perturbation theory with a field and Allen–Feldman sums in our DFT code, 6 runs (97 to 101 atoms): 565 to 686 s each on 16 vCPUs (AMD EPYC)."]}